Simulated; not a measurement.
{"formula": "SrLaMg2", "space_group": "Fm-3m", "property": "orbital make-up of the electronic states", "method": {"name": "r²SCAN, with Löwdin's projections of the states", "program": "our DFT code", "known_error": "In our tests on 61 crystals, our DFT code and VASP agreed within 0.05 eV on a centre and 1 point on a share nine times in ten, but another choice of orbitals often changes a share by 10 to 60% of itself, and typically moves a centre by 0.1 eV, or by 0.3 for an early metal's d and 0.7 for a metal's p."}, "notes": ["Our DFT code projects the states on free atoms' orbitals, made orthogonal by Löwdin's method, and our own script averages over energy, so counts and shares are approximate.", "A shell's centre is the mean energy of the middle 80% of its filled states, over all its element's atoms, and its marks are the means around their 10% and 90% points. Its count includes its share of the bonds, so a formally empty shell has one too.", "Energies are from the Fermi level, and states are counted down to −12 eV, or −17 for La 5d. A shell may have gaps between its marks, so its centre is a mean and needn't be a level. Weight in a distant band can pull a mark far out, and the centre too.", "Densities of states are of both spins, and are converged to about 5%, except beside narrow peaks and in dips. Those at the Fermi level are averaged over about 0.1 eV, so beside a steep edge they take in its tail.", "The rest of the states lies in shells that aren't named, such as most elements' outer s, or in no orbital, as between the atoms. Most metals' empty p shells aren't projected on, so their neighbours' counts and shares take in part of that weight.", "The empty d shell of Sr is projected on for the shares, and not for the counts.", "The d shells of Sr and La are wide enough to take in part of the neighbours' states, so their weight in the filled states and at the Fermi level can be too high.", "The f shell of La is empty in the free atom, so its count is mixed in from other states, and its weight in the filled states and at the Fermi level depends much on the projection."], "caution": "The crystal's structure or ground state is in some doubt; see the notes after the results.", "values": {"filled_shells": {"La 5d": {"electrons_per_atom": 3.0, "centre_eV": -1.06, "lower_mark_eV": -2.6, "upper_mark_eV": -0.2}, "La 4f": {"electrons_per_atom": 0.1, "centre_eV": -0.48, "lower_mark_eV": -1.5, "upper_mark_eV": -0.1}}, "states_at_the_fermi_level_per_eV_per_atom": 0.91, "mean_states_per_eV_per_atom_in_ranges_from_the_fermi_level": {"−1.5 to 0 eV": 0.77, "−0.3 to 0 eV": 0.81, "0 to 0.3 eV": 0.98, "0 to 1.5 eV": 1.15}, "shares_at_the_fermi_level_percent": {"La 5d": 45, "Sr 4d": 21, "La 4f": 4, "the rest": 30}, "states_at_the_fermi_level_per_eV_per_atom_of_its_element": {"Sr 4d": 0.75, "La 5d": 1.64, "La 4f": 0.15}}, "structure": {"cell": {"a": 8.165}, "sites": [["Sr", "4a", 0, 0, 0], ["La", "4b", 0.5, 0.5, 0.5], ["Mg", "8c", 0.25, 0.25, 0.25]], "relaxed_in": "r²SCAN", "starting_structure": "a calculated one from the Alexandria database"}, "ground_state": {"method": "r²SCAN", "program": "our DFT code", "energy_above_hull_meV_per_atom": 51, "magnetic_order": "none"}, "notes_on_the_results": {"notes": ["Within 1.5 eV of the Fermi level the density of states, per eV and atom and averaged over about 0.1 eV, is highest (5.77) at the upper end of that range. Within 1.5 eV of the Fermi level it is lowest (0.30) at the lower end of that range.", "The remaining notes are on the crystal's structure and ground state.", "Another structure of this formula, one from Alexandria in space group P4/mmm, lies 15 meV per atom below the crystal."]}, "run_times": {"this_property": ["Our DFT code, r²SCAN single point with density of states, 2 runs (4 atoms, 8×8×8 k-mesh, 14×14×14 k-mesh for the density of states): 16 to 20 s each on 4 vCPUs (Intel Xeon).", "Of these, the runs added for the analysis of the shells (methods run: r²SCAN) used 80 vCPU-seconds.", "Of these, the runs added for the analysis of the Fermi level (methods run: r²SCAN) used 64 vCPU-seconds.", "A calculation may also rest on runs that weren't added for it."]}}